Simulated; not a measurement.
{"material": "amorphous Ge₂₄Sb₁₉Se₄₄S₁₃", "family": "infrared chalcogenide glasses", "design": {"base": "Se", "second": "Ge", "second_percent": 24, "third": "S", "third_percent": 13, "fourth": "Sb", "fourth_percent": 19}, "nominal_atomic_percent": {"Ge": 24.0, "S": 13.0, "Sb": 19.0, "Se": 44.0}, "method": "One cell of this glass, which learned potentials quenched from the melt and DFT then relaxed. One cell's values scatter about the glass's. The melts were cooled under a load, which was chosen to bring six trial glasses near their measured densities. So fast a quench leaves more disorder than a real glass has, and the composition may really crystallise or unmix. VASP then calculated the cells in r²SCAN+rVV10 at one k-point, without spin. A learned potential proposes how the ions follow a strain or a field, and directions in which it slides are pinned. That can leave one cell's modulus a fifth too high. The moduli are Voigt's averages, an upper bound. Neighbours are counted within 0.4 Å of the sum of their covalent radii but not across four-membered rings, and their means are over the atoms. The mean bond length averages each kind of bond's median. The formation energy is from the elements' crystals and molecules, with no correction. The electrons' responses are plain r²SCAN's. The spectrum is of independent electrons on a finer mesh, with the empty bands raised by HSE06's shift. Tauc's line is fitted where α is 100,000 to 400,000 per cm. The index is at 1550 nm, from that spectrum alone. The index leaves out the defects' absorption, below the Tauc gap or under 0.25 eV in r²SCAN. A nearly gapless cell's index can be a fifth from the others'.", "check_against_measurements": {"summary": "Against measurements on chalcogenide films and glasses, this method's mean error, and its root-mean-square error in a change, were: density 3% low and 4% (32 cases, and 1 with no value); Young's modulus 14% low and 20% (32 cases); index 7% high and 11% (18 cases); dielectric constant κ 4% high and 24% (8 cases, and 2 with no value); Tauc gap 22% low and 29% (27 cases). Over amorphous materials of all sorts, they were 1% high and 2% for 50 bond lengths, and 1% high and 13% for 53 coordination numbers. Between like materials the Tauc gap did no better than predicting no change. There were too few cases to judge dielectric constant κ. No formation energy or thermal conductivity was compared.", "properties": {"density": {"bar": "met", "least_change_taken_as_resolved": "10%"}, "Young's modulus": {"bar": "missed, with an error in a change of 20%, against a bar of 13% and 44% for predicting no change", "least_change_taken_as_resolved": "22%"}, "refractive index": {"bar": "missed, with an error in a change of 11%, against a bar of 3.5% and 22% for predicting no change", "least_change_taken_as_resolved": "13%"}, "mean bond length": {"bar": "missed, with an error in a change of 2.7% among films, against a bar of 2% and 22% for predicting no change", "least_change_taken_as_resolved": "4%"}, "mean coordination number": {"bar": "missed, with an error in a change of 13% (15% among films), against a bar of 10% and 69% for predicting no change", "least_change_taken_as_resolved": "17%"}}, "failed": {"Tauc gap, between like materials": "an error in a change of 29%, against a bar of 9% and 24% for predicting no change"}}, "atoms_in_the_cell": {"Ge": 23, "S": 13, "Sb": 18, "Se": 43}, "density_g_per_cm3": 4.578, "youngs_modulus_gpa": 21.296, "mean_coordination": 2.68, "mean_bond_length_angstrom": 2.47, "formation_energy_ev_per_atom": -0.191, "static_dielectric_constant": 15.636, "refractive_index": 2.961, "tauc_gap_ev": 1.328, "bulk_modulus_gpa": 16.922, "shear_modulus_gpa": 8.252, "electronic_dielectric_constant": 8.315, "hse06_gap_between_levels_at_gamma_ev": 1.476, "failures": [], "structure_from_the_learned_potential": {"cubic_cell_side_angstrom": 14.068, "positions_angstrom": {"Ge": [[0.434, 11.044, 4.485], [2.458, 8.238, 3.323], [1.88, 12.667, 1.283], [10.867, 4.191, 12.536], [9.674, 10.41, 2.457], [8.424, 7.855, 10.579], [11.292, 9.798, 5.34], [2.494, 10.32, 0.284], [11.761, 8.85, 8.12], [7.531, 6.081, 4.645], [0.94, 13.563, 10.869], [13.234, 13.957, 7.894], [6.473, 0.923, 3.716], [6.119, 9.282, 4.097], [12.79, 2.096, 6.647], [0.552, 5.046, 13.342], [3.718, 12.87, 4.747], [6.349, 2.681, 0.622], [3.48, 0.555, 1.345], [0.395, 11.661, 8.102], [10.593, 1.244, 9.697], [5.149, 9.526, 12.114], [9.309, 0.881, 13.34]], "S": [[8.883, 1.557, 6.168], [0.252, 1.093, 9.451], [1.998, 11.962, 9.681], [7.258, 9.844, 11.425], [11.239, 13.375, 8.832], [8.46, 7.221, 6.294], [3.978, 9.839, 3.206], [2.645, 6.517, 1.905], [6.033, 7.002, 3.372], [6.865, 2.924, 2.763], [10.314, 8.683, 3.695], [4.142, 0.901, 3.529], [1.768, 6.42, 8.64]], "Sb": [[10.818, 4.86, 5.555], [12.368, 7.45, 11.428], [3.105, 5.056, 3.84], [2.188, 4.286, 9.836], [4.544, 12.248, 8.059], [1.874, 7.871, 10.65], [7.652, 13.179, 2.036], [6.486, 1.108, 6.447], [4.673, 5.573, 7.293], [8.773, 3.707, 7.305], [13.144, 12.408, 12.459], [0.703, 2.009, 13.313], [6.64, 7.696, 7.934], [9.675, 10.311, 13.171], [7.771, 12.879, 9.808], [0.491, 3.687, 3.803], [6.839, 6.319, 13.703], [11.91, 6.276, 1.51]], "Se": [[8.041, 2.871, 13.018], [8.249, 1.362, 9.779], [12.865, 8.254, 6.132], [1.367, 13.139, 3.681], [6.947, 6.007, 11.155], [9.325, 5.104, 3.45], [6.92, 12.64, 6.857], [4.674, 3.836, 9.214], [13.245, 10.086, 9.515], [4.843, 8.001, 13.883], [11.906, 3.801, 0.686], [0.634, 3.504, 6.446], [10.136, 7.374, 12.773], [2.361, 2.647, 1.076], [7.995, 9.676, 0.957], [11.193, 6.809, 9.094], [9.995, 10.214, 7.286], [1.729, 10.551, 6.43], [5.451, 0.556, 0.019], [4.134, 11.511, 12.878], [11.502, 3.13, 8.522], [11.352, 1.502, 12.061], [2.709, 5.747, 12.032], [11.426, 10.942, 0.966], [4.192, 8.82, 10.006], [13.869, 13.775, 0.565], [13.118, 4.894, 11.339], [9.765, 0.615, 1.558], [13.861, 7.264, 14.049], [6.452, 4.234, 5.801], [4.992, 4.49, 0.017], [11.535, 2.475, 4.672], [12.306, 11.876, 4.748], [13.313, 5.958, 3.665], [0.372, 9.373, 2.842], [0.428, 10.318, 12.883], [3.294, 0.104, 6.807], [5.328, 13.589, 10.165], [5.201, 9.2, 6.441], [2.39, 7.051, 5.35], [2.593, 0.75, 12.017], [8.916, 12.015, 4.0], [8.344, 12.915, 12.595]]}}, "structure_relaxed_by_dft": {"cubic_cell_side_angstrom": 14.067, "positions_angstrom": {"Ge": [[0.448, 10.997, 4.493], [2.473, 8.273, 3.273], [1.9, 12.619, 1.298], [11.069, 4.055, 12.51], [9.756, 10.445, 2.526], [8.63, 8.019, 10.622], [11.288, 9.798, 5.459], [2.476, 10.301, 0.229], [11.368, 8.832, 8.347], [7.565, 6.036, 4.564], [0.974, 13.594, 10.812], [13.413, 13.98, 7.811], [6.42, 0.957, 3.771], [6.176, 9.296, 3.977], [12.855, 2.127, 6.745], [0.578, 5.0, 13.264], [3.651, 12.703, 4.856], [6.296, 2.671, 0.556], [3.489, 0.516, 1.41], [0.15, 11.434, 8.04], [10.624, 1.241, 9.636], [5.187, 9.547, 12.068], [9.226, 0.914, 13.272]], "S": [[8.868, 1.535, 6.098], [0.259, 1.171, 9.492], [1.856, 11.909, 9.617], [7.275, 9.971, 11.436], [11.338, 13.424, 8.775], [8.524, 7.157, 6.222], [4.019, 9.856, 3.072], [2.719, 6.494, 1.932], [6.105, 6.997, 3.267], [6.622, 2.976, 2.738], [10.398, 8.678, 3.75], [4.11, 0.799, 3.588], [1.724, 6.421, 8.564]], "Sb": [[10.855, 4.819, 5.508], [12.404, 7.471, 11.309], [3.148, 5.125, 3.957], [2.198, 4.316, 9.778], [4.449, 12.261, 8.134], [1.882, 7.928, 10.523], [7.583, 13.162, 2.116], [6.468, 1.069, 6.517], [4.778, 5.671, 7.266], [8.79, 3.677, 7.271], [13.164, 12.457, 12.414], [0.737, 2.015, 13.362], [6.77, 7.787, 7.876], [9.866, 10.299, 13.199], [7.792, 12.872, 9.849], [0.549, 3.723, 3.888], [6.866, 6.284, 13.581], [11.939, 6.157, 1.519]], "Se": [[8.009, 2.936, 12.99], [8.282, 1.371, 9.712], [12.818, 8.352, 6.506], [1.346, 13.106, 3.68], [7.134, 6.11, 11.021], [9.339, 4.959, 3.41], [6.788, 12.573, 6.783], [4.684, 3.88, 9.14], [12.188, 10.01, 10.193], [4.933, 8.033, 13.85], [12.114, 3.674, 0.715], [0.647, 3.641, 6.517], [10.175, 7.553, 12.824], [2.401, 2.623, 1.15], [8.081, 9.79, 0.981], [10.968, 6.65, 9.175], [9.778, 10.235, 7.248], [1.857, 10.61, 6.337], [5.451, 0.501, 0.052], [4.083, 11.496, 12.805], [11.469, 3.187, 8.547], [11.326, 1.425, 12.06], [2.675, 5.857, 11.966], [11.54, 10.926, 1.057], [4.271, 8.783, 9.946], [13.9, 13.762, 0.555], [13.197, 4.662, 11.271], [9.647, 0.606, 1.509], [13.857, 7.177, 14.053], [6.436, 4.235, 5.77], [4.968, 4.487, 13.926], [11.626, 2.419, 4.737], [12.321, 11.853, 4.814], [13.39, 6.005, 3.672], [0.364, 9.382, 2.796], [0.368, 10.312, 12.909], [3.268, 0.118, 6.821], [5.351, 13.663, 10.155], [5.29, 9.23, 6.349], [2.343, 7.182, 5.345], [2.624, 0.728, 12.059], [8.997, 12.101, 4.049], [8.28, 12.95, 12.557]]}}, "run_times": ["melt and quench on a learned NEP in LAMMPS, and an anneal on PET-MAD-S 1.6, 6 runs (97 to 103 atoms): 699 to 1,122 s each on 4 vCPUs (AMD EPYC, Intel Xeon).", "r²SCAN+rVV10 relaxation in VASP, 6 runs (97 to 103 atoms): 820 to 1,772 s each on 16 vCPUs (AMD EPYC, Intel Xeon).", "r²SCAN response to a field in VASP, 4 runs (97 to 103 atoms): 961 to 1,922 s each on 16 vCPUs (AMD EPYC, Intel Xeon).", "r²SCAN+rVV10 force constants in VASP, 4 runs (97 to 103 atoms): 465 to 779 s each on 16 vCPUs (AMD EPYC).", "r²SCAN+rVV10 elastic constants in VASP, 6 runs (97 to 103 atoms): 582 to 1,053 s each on 16 vCPUs (AMD EPYC, Intel Xeon).", "HSE06 levels in VASP, 4 runs (97 to 103 atoms): 128 to 202 s each on 16 vCPUs (Intel Xeon).", "r²SCAN optical spectrum in VASP, 4 runs (97 to 103 atoms): 528 to 968 s each on 16 vCPUs (AMD EPYC, Intel Xeon)."]}